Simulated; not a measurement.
{"formula": "CaV4O9", "space_group": "P4/n", "property": "shifts of the vibrations at Γ with pressure", "method": {"name": "harmonic modes at Γ, from force constants by displacements in r²SCAN+U, in cells with 2% less and more volume, with the shape and atoms relaxed, in the same magnetic order", "program": "The DFT code, with our own scripts for the modes and their slopes", "known_error": "We haven't tested a magnet's slopes against measurement, but in 14 insulators without moments, half of 62 measured slopes, all under 10 cm⁻¹ per GPa, were met within 0.4."}, "notes": ["A Grüneisen parameter is −d ln ν/d ln V, and a slope is that times the frequency over the bulk modulus, both at zero pressure and 0 K.", "In our tests, two codes' Grüneisen parameters differed by up to 0.15 for lines above 170 cm⁻¹, and mostly by up to 0.4 for those from 90 to 150, and none under 90 was compared. For a line near 90 cm⁻¹ that pressure softens fast, they were −5.9 and −4.4.", "Polar modes are taken at their transverse frequencies.", "The remaining notes are on the crystal's structure and ground state.", "r²SCAN+U can choose the wrong magnetic order, or give one to a crystal that really has none.", "A U can give moments to a compound with one d electron that really has none, as it does the metal SrVO₃, and VO₂, whose ions really pair."], "caution": "The crystal's structure or ground state is in some doubt; see the notes after the results.", "structure": {"origin_choice": 2, "cell": {"a": 8.302, "c": 5.012}, "sites": [["Ca", "2c", 0.25, 0.25, 0.3363], ["V", "8g", 0.0366, 0.6589, 0.1304], ["O", "2a", 0.25, 0.75, 0], ["O", "8g", 0.0005, 0.3225, 0.5557], ["O", "8g", 0.0435, 0.1431, 0.0338]], "relaxed_in": "r²SCAN+U (U = 1 eV on V)", "starting_structure": "a measured one from the Crystallography Open Database"}, "values": {"highest_mode_slope_cm-1_per_GPa": -2.1, "highest_mode_gruneisen_parameter": -0.1, "least_gruneisen_parameter_of_modes_from_50_cm-1": -0.1, "modes": [{"frequency_cm-1": 122, "symmetry": "Eu", "allowed_in": "infrared", "gruneisen_parameter": 0.8, "slope_cm-1_per_GPa": 2.0, "kinetic_energy_and_motion": "V 52%, O 45%"}, {"frequency_cm-1": 129, "symmetry": "Eg", "allowed_in": "Raman", "gruneisen_parameter": 0.4, "slope_cm-1_per_GPa": 1.0, "kinetic_energy_and_motion": "O 47%, V 31%, Ca 22%"}, {"frequency_cm-1": 132, "symmetry": "Ag", "allowed_in": "Raman", "gruneisen_parameter": 0.4, "slope_cm-1_per_GPa": 1.1, "kinetic_energy_and_motion": "V 41%, O 38%, Ca 21%"}, {"frequency_cm-1": 134, "symmetry": "Au", "allowed_in": "infrared", "gruneisen_parameter": 0.9, "slope_cm-1_per_GPa": 2.3, "kinetic_energy_and_motion": "O 67%, V 33%"}, {"frequency_cm-1": 137, "symmetry": "Bu", "allowed_in": "neither Raman nor infrared", "gruneisen_parameter": 0.5, "slope_cm-1_per_GPa": 1.5, "kinetic_energy_and_motion": "O 55%, V 45%"}, {"frequency_cm-1": 139, "symmetry": "Bg", "allowed_in": "Raman", "gruneisen_parameter": 1.4, "slope_cm-1_per_GPa": 3.9, "kinetic_energy_and_motion": "O 58%, V 42%"}, {"frequency_cm-1": 177, "symmetry": "Bg", "allowed_in": "Raman", "gruneisen_parameter": 0.86, "slope_cm-1_per_GPa": 3.0, "kinetic_energy_and_motion": "O 62%, V 38%"}, {"frequency_cm-1": 178, "symmetry": "Bu", "allowed_in": "neither Raman nor infrared", "gruneisen_parameter": 0.72, "slope_cm-1_per_GPa": 2.6, "kinetic_energy_and_motion": "V 57%, O 43%"}, {"frequency_cm-1": 187, "symmetry": "Eg", "allowed_in": "Raman", "gruneisen_parameter": 1.09, "slope_cm-1_per_GPa": 4.0, "kinetic_energy_and_motion": "V 44%, O 38%, Ca 18%"}, {"frequency_cm-1": 194, "symmetry": "Eu", "allowed_in": "infrared", "gruneisen_parameter": 0.93, "slope_cm-1_per_GPa": 3.6, "kinetic_energy_and_motion": "O 49%, Ca 33%, V 18%"}, {"frequency_cm-1": 197, "symmetry": "Ag", "allowed_in": "Raman", "gruneisen_parameter": 1.21, "slope_cm-1_per_GPa": 4.7, "kinetic_energy_and_motion": "O 49%, Ca 38%"}, {"frequency_cm-1": 209, "symmetry": "Eu", "allowed_in": "infrared", "gruneisen_parameter": 0.45, "slope_cm-1_per_GPa": 1.9, "kinetic_energy_and_motion": "O 61%, Ca 22%, V 17%"}, {"frequency_cm-1": 213, "symmetry": "Au", "allowed_in": "infrared", "gruneisen_parameter": 0.75, "slope_cm-1_per_GPa": 3.1, "kinetic_energy_and_motion": "Ca 83%"}, {"frequency_cm-1": 220, "symmetry": "Ag", "allowed_in": "Raman", "gruneisen_parameter": 1.34, "slope_cm-1_per_GPa": 5.8, "kinetic_energy_and_motion": "O 65%, Ca 25%"}, {"frequency_cm-1": 228, "symmetry": "Bu", "allowed_in": "neither Raman nor infrared", "gruneisen_parameter": 0.15, "slope_cm-1_per_GPa": 0.7, "kinetic_energy_and_motion": "O 77%, V 23%"}, {"frequency_cm-1": 230, "symmetry": "Eg", "allowed_in": "Raman", "gruneisen_parameter": 1.19, "slope_cm-1_per_GPa": 5.4, "kinetic_energy_and_motion": "O 63%, Ca 24%"}, {"frequency_cm-1": 239, "symmetry": "Au", "allowed_in": "infrared", "gruneisen_parameter": 0.79, "slope_cm-1_per_GPa": 3.8, "kinetic_energy_and_motion": "O 76%, V 24%"}, {"frequency_cm-1": 255, "symmetry": "Eg", "allowed_in": "Raman", "gruneisen_parameter": 1.16, "slope_cm-1_per_GPa": 5.9, "kinetic_energy_and_motion": "V 39%, O 32%, Ca 29%"}, {"frequency_cm-1": 256, "symmetry": "Bu", "allowed_in": "neither Raman nor infrared", "gruneisen_parameter": 1.2, "slope_cm-1_per_GPa": 6.1, "kinetic_energy_and_motion": "O 77%, V 23%"}, {"frequency_cm-1": 259, "symmetry": "Bg", "allowed_in": "Raman", "gruneisen_parameter": 0.66, "slope_cm-1_per_GPa": 3.4, "kinetic_energy_and_motion": "O 72%, V 28%"}, {"frequency_cm-1": 264, "symmetry": "Au", "allowed_in": "infrared", "gruneisen_parameter": 0.18, "slope_cm-1_per_GPa": 1.0, "kinetic_energy_and_motion": "O 56%, V 43%"}, {"frequency_cm-1": 265, "symmetry": "Eu", "allowed_in": "infrared", "gruneisen_parameter": 1.36, "slope_cm-1_per_GPa": 7.2, "kinetic_energy_and_motion": "O 60%, Ca 30%"}, {"frequency_cm-1": 276, "symmetry": "Ag", "allowed_in": "Raman", "gruneisen_parameter": 0.8, "slope_cm-1_per_GPa": 4.3, "kinetic_energy_and_motion": "O 47%, V 38%, Ca 15%"}, {"frequency_cm-1": 286, "symmetry": "Bg", "allowed_in": "Raman", "gruneisen_parameter": 0.76, "slope_cm-1_per_GPa": 4.3, "kinetic_energy_and_motion": "O 62%, V 38%"}, {"frequency_cm-1": 289, "symmetry": "Eg", "allowed_in": "Raman", "gruneisen_parameter": 0.57, "slope_cm-1_per_GPa": 3.2, "kinetic_energy_and_motion": "O 73%, V 25%"}, {"frequency_cm-1": 313, "symmetry": "Au", "allowed_in": "infrared", "gruneisen_parameter": 0.6, "slope_cm-1_per_GPa": 3.7, "kinetic_energy_and_motion": "O 70%, V 25%"}, {"frequency_cm-1": 328, "symmetry": "Ag", "allowed_in": "Raman", "gruneisen_parameter": 0.13, "slope_cm-1_per_GPa": 0.8, "kinetic_energy_and_motion": "V 60%, O 40%"}, {"frequency_cm-1": 333, "symmetry": "Eu", "allowed_in": "infrared", "gruneisen_parameter": 0.52, "slope_cm-1_per_GPa": 3.4, "kinetic_energy_and_motion": "O 50%, V 48%"}, {"frequency_cm-1": 344, "symmetry": "Eg", "allowed_in": "Raman", "gruneisen_parameter": 0.45, "slope_cm-1_per_GPa": 3.1, "kinetic_energy_and_motion": "V 51%, O 46%"}, {"frequency_cm-1": 346, "symmetry": "Bg", "allowed_in": "Raman", "gruneisen_parameter": 0.57, "slope_cm-1_per_GPa": 3.9, "kinetic_energy_and_motion": "O 86%"}, {"frequency_cm-1": 346, "symmetry": "Au", "allowed_in": "infrared", "gruneisen_parameter": 0.73, "slope_cm-1_per_GPa": 5.0, "kinetic_energy_and_motion": "O 76%, V 24%"}, {"frequency_cm-1": 354, "symmetry": "Bu", "allowed_in": "neither Raman nor infrared", "gruneisen_parameter": 0.13, "slope_cm-1_per_GPa": 0.9, "kinetic_energy_and_motion": "O 74%, V 26%"}, {"frequency_cm-1": 377, "symmetry": "Bg", "allowed_in": "Raman", "gruneisen_parameter": 0.2, "slope_cm-1_per_GPa": 1.5, "kinetic_energy_and_motion": "O 80%, V 20%"}, {"frequency_cm-1": 381, "symmetry": "Bu", "allowed_in": "neither Raman nor infrared", "gruneisen_parameter": 0.46, "slope_cm-1_per_GPa": 3.5, "kinetic_energy_and_motion": "V 51%, O 49%"}, {"frequency_cm-1": 385, "symmetry": "Ag", "allowed_in": "Raman", "gruneisen_parameter": 0.3, "slope_cm-1_per_GPa": 2.3, "kinetic_energy_and_motion": "O 53%, V 47%"}, {"frequency_cm-1": 419, "symmetry": "Eg", "allowed_in": "Raman", "gruneisen_parameter": 0.17, "slope_cm-1_per_GPa": 1.4, "kinetic_energy_and_motion": "O 71%, V 28%"}, {"frequency_cm-1": 426, "symmetry": "Ag", "allowed_in": "Raman", "gruneisen_parameter": 0.39, "slope_cm-1_per_GPa": 3.3, "kinetic_energy_and_motion": "V 53%, O 47%"}, {"frequency_cm-1": 438, "symmetry": "Eu", "allowed_in": "infrared", "gruneisen_parameter": 0.09, "slope_cm-1_per_GPa": 0.8, "kinetic_energy_and_motion": "O 73%, V 27%"}, {"frequency_cm-1": 447, "symmetry": "Bg", "allowed_in": "Raman", "gruneisen_parameter": 0.16, "slope_cm-1_per_GPa": 1.4, "kinetic_energy_and_motion": "V 52%, O 48%"}, {"frequency_cm-1": 487, "symmetry": "Bu", "allowed_in": "neither Raman nor infrared", "gruneisen_parameter": 0.34, "slope_cm-1_per_GPa": 3.3, "kinetic_energy_and_motion": "O 67%, V 33%"}, {"frequency_cm-1": 487, "symmetry": "Eu", "allowed_in": "infrared", "gruneisen_parameter": 0.57, "slope_cm-1_per_GPa": 5.5, "kinetic_energy_and_motion": "O 87%"}, {"frequency_cm-1": 489, "symmetry": "Eg", "allowed_in": "Raman", "gruneisen_parameter": 0.4, "slope_cm-1_per_GPa": 3.9, "kinetic_energy_and_motion": "O 77%, V 23%"}, {"frequency_cm-1": 500, "symmetry": "Au", "allowed_in": "infrared", "gruneisen_parameter": 0.02, "slope_cm-1_per_GPa": 0.2, "kinetic_energy_and_motion": "O 70%, V 30%"}, {"frequency_cm-1": 504, "symmetry": "Bg", "allowed_in": "Raman", "gruneisen_parameter": 0.26, "slope_cm-1_per_GPa": 2.6, "kinetic_energy_and_motion": "O 63%, V 37%"}, {"frequency_cm-1": 533, "symmetry": "Ag", "allowed_in": "Raman", "gruneisen_parameter": 0.54, "slope_cm-1_per_GPa": 5.7, "kinetic_energy_and_motion": "O 99%"}, {"frequency_cm-1": 545, "symmetry": "Eu", "allowed_in": "infrared", "gruneisen_parameter": 0.52, "slope_cm-1_per_GPa": 5.6, "kinetic_energy_and_motion": "O 68%, V 32%"}, {"frequency_cm-1": 548, "symmetry": "Au", "allowed_in": "infrared", "gruneisen_parameter": 0.72, "slope_cm-1_per_GPa": 7.8, "kinetic_energy_and_motion": "O 86%"}, {"frequency_cm-1": 565, "symmetry": "Eg", "allowed_in": "Raman", "gruneisen_parameter": 0.57, "slope_cm-1_per_GPa": 6.4, "kinetic_energy_and_motion": "O 92%"}, {"frequency_cm-1": 598, "symmetry": "Ag", "allowed_in": "Raman", "gruneisen_parameter": 0.58, "slope_cm-1_per_GPa": 6.8, "kinetic_energy_and_motion": "O 89%"}, {"frequency_cm-1": 651, "symmetry": "Au", "allowed_in": "infrared", "gruneisen_parameter": 0.21, "slope_cm-1_per_GPa": 2.7, "kinetic_energy_and_motion": "O 77%, V 23%"}, {"frequency_cm-1": 656, "symmetry": "Eu", "allowed_in": "infrared", "gruneisen_parameter": 0.49, "slope_cm-1_per_GPa": 6.4, "kinetic_energy_and_motion": "O 93%"}, {"frequency_cm-1": 688, "symmetry": "Bg", "allowed_in": "Raman", "gruneisen_parameter": 0.62, "slope_cm-1_per_GPa": 8.5, "kinetic_energy_and_motion": "O 93%"}, {"frequency_cm-1": 699, "symmetry": "Bu", "allowed_in": "neither Raman nor infrared", "gruneisen_parameter": 0.59, "slope_cm-1_per_GPa": 8.1, "kinetic_energy_and_motion": "O 83%, V 17%"}, {"frequency_cm-1": 701, "symmetry": "Eg", "allowed_in": "Raman", "gruneisen_parameter": 0.58, "slope_cm-1_per_GPa": 8.1, "kinetic_energy_and_motion": "O 85%"}, {"frequency_cm-1": 969, "symmetry": "Bg", "allowed_in": "Raman", "gruneisen_parameter": -0.02, "slope_cm-1_per_GPa": -0.4, "kinetic_energy_and_motion": "O 76%, V 24%; stretches V–O"}, {"frequency_cm-1": 973, "symmetry": "Eu", "allowed_in": "infrared", "gruneisen_parameter": -0.05, "slope_cm-1_per_GPa": -1.1, "kinetic_energy_and_motion": "O 76%, V 24%; stretches V–O"}, {"frequency_cm-1": 979, "symmetry": "Bu", "allowed_in": "neither Raman nor infrared", "gruneisen_parameter": -0.03, "slope_cm-1_per_GPa": -0.5, "kinetic_energy_and_motion": "O 75%, V 25%; stretches V–O"}, {"frequency_cm-1": 988, "symmetry": "Au", "allowed_in": "infrared", "gruneisen_parameter": -0.1, "slope_cm-1_per_GPa": -2.0, "kinetic_energy_and_motion": "O 76%, V 24%; stretches V–O"}, {"frequency_cm-1": 988, "symmetry": "Eg", "allowed_in": "Raman", "gruneisen_parameter": -0.06, "slope_cm-1_per_GPa": -1.2, "kinetic_energy_and_motion": "O 75%, V 24%; stretches V–O"}, {"frequency_cm-1": 1023, "symmetry": "Ag", "allowed_in": "Raman", "gruneisen_parameter": -0.1, "slope_cm-1_per_GPa": -2.1, "kinetic_energy_and_motion": "O 74%, V 26%; stretches V–O"}], "bulk_modulus_GPa": 50, "percent_change_of_axes_for_1_percent_of_volume": {"a": 0.09, "c": 0.82}}, "ground_state": {"method": "r²SCAN+U", "program": "dft", "energy_above_hull_meV_per_atom": 8, "magnetic_order": "antiferromagnetic", "kind_of_order_is_decided_in_this_method": false}, "notes_on_the_results": {"notes": ["A separate calculation of its harmonic spectrum, by frozen waves, found no imaginary mode at its own wavevectors.", "The remaining notes are on the crystal's structure and ground state.", "Learned potentials relaxed some other structures of this formula and put them higher, and DFT didn't calculate them, so one may still be lower.", "The magnetic order is undecided, since the lowest states are too close to rank with confidence."]}, "run_times": {"this_property": ["r²SCAN+U relaxation in a fixed cell, 5 runs (56 atoms, 64 k-points, spin-polarised): from 46 s (2 steps) to 93 s (5 steps) on 16 vCPUs (AMD EPYC), summing to 6.0 min.", "r²SCAN+U finite-difference Γ-point phonons with their ground state, 3 runs (56 atoms, 36 k-points, spin-polarised): 2.3 to 2.7 h each on 16 vCPUs (AMD EPYC), summing to 7.4 h.", "Together these used 120 vCPU-hours."]}}